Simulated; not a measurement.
{"formula": "MnAl2Se3S", "space_group": "P1", "property": "surface energy and band edges", "of": {"face": "(1 0 0)", "terminations": ["Se, with Al at 0.65 Å beneath it as cut", "Mn, with Se at 0.70 Å beneath it as cut"]}, "method": {"name": "r²SCAN on a slab", "program": "dft"}, "notes": ["The cut breaks 2.9 Al–Se (2.40 Å), 2.9 Mn–S (2.43 Å) and 2.9 Mn–Se (2.55 Å) bonds per nm², for the two new faces together.", "The slab's two sides differ, so its energy and stress are their means, and any pair of numbers is in the order of the terminations.", "The slab is bare and stoichiometric. A learned potential (PET-OMat) chose its cut.", "The remaining notes are on the crystal's structure and ground state.", "r²SCAN can choose the wrong magnetic order, or give one to a crystal that really has none."], "caution": "Some of these results are doubtful; see the notes after them.", "values": {"mean_surface_energy_J_per_m2": null, "ionisation_energy_eV": null, "electron_affinity_eV": null}, "structure": {"cell": {"a": 5.628, "b": 5.679, "c": 6.631, "alpha": 115.28, "beta": 114.29, "gamma": 90.54}, "sites": [["Mn", "1a", 0, 0, 0], ["Al", "1a", 0.2418, 0.7312, 0.4868], ["Al", "1a", 0.4846, 0.4861, 0.9951], ["Se", "1a", 0.1123, 0.5899, 0.7261], ["Se", "1a", 0.6003, 0.1188, 0.7272], ["Se", "1a", 0.8598, 0.8613, 0.2601], ["S", "1a", 0.3692, 0.389, 0.2463]], "relaxed_in": "r²SCAN", "starting_structure": "a calculated one from the Open Quantum Materials Database", "slab": {"atoms": 70, "thickness_A": 25.0, "surface_cell": {"a": 6.64, "b": 10.41, "gamma": 80.2}}}, "ground_state": {"method": "r²SCAN", "program": "dft", "energy_above_hull_meV_per_atom": 3, "magnetic_order": "antiferromagnetic"}, "notes_on_the_results": {"notes": ["As cut, the slab has an electric field inside, from a polar cut or from charge that passes between its sides, and it wasn't relaxed. Another termination of this face needn't have one. Such a field tilts a slab's levels, and makes its energy depend on its thickness. So its figures are unreliable, and none is given as a value.", "The remaining notes are on the crystal's structure and ground state.", "Without a U, the gap in r²SCAN of a compound with moments on an open d shell can be several times too narrow."], "on_the_method": {"known_error": "None applies, since it gives no value."}}, "run_times": {"this_property": ["The learned potential PET-OMat, first guess at the structure, which DFT may not use (14 atoms): 10 s on 4 vCPUs (AMD EPYC).", "The learned potential PET-OMat, screening and relaxations of candidate slabs, 6 runs (at most 96 atoms): from 65 s (1 face) to 3.5 min (13 faces) on 16 vCPUs, summing to 12 min.", "r²SCAN single point, 34 runs (spin-polarised): from 7 s (14 atoms, 40 k-points) to 8.9 min (70 atoms, 45 k-points, cell with vacuum) on 16 vCPUs, summing to 85 min.", "r²SCAN relaxation in a fixed cell, 2 runs (4 k-points, spin-polarised, cell with vacuum): 77 s (56 atoms, 6 steps) and 3.7 min (84 atoms, 7 steps) on 16 vCPUs.", "r²SCAN single point with band energies (84 atoms, 9 k-points, bands at 14 k-points, spin-polarised, cell with vacuum): 6.3 min on 16 vCPUs (AMD EPYC).", "r²SCAN single point with band energies (14 atoms, 24 k-points, bands at 1 k-point, spin-polarised): 17 s on 4 vCPUs (AMD EPYC).", "HSE06 single point with band energies (14 atoms, 24 k-points, bands at 5 k-points, spin-polarised): 54 s on 16 vCPUs (AMD EPYC).", "HSE06 single point (56 atoms, 4 k-points, spin-polarised, cell with vacuum): 5.5 min on 16 vCPUs (AMD EPYC).", "Together these used 31 vCPU-hours.", "These runs were for 10 cuts of its faces together."]}}